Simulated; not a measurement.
{"formula": "Sc3Ru3Ga2B", "space_group": "P-62m", "property": "orbital make-up of the electronic states", "method": {"name": "r²SCAN, with Löwdin's projections of the states", "program": "our DFT code", "known_error": "In our tests on 61 crystals, our DFT code and VASP agreed within 0.05 eV on a centre and 1 point on a share nine times in ten, but another choice of orbitals often changes a share by 10 to 60% of itself, and typically moves a centre by 0.1 eV, or by 0.3 for an early metal's d and 0.7 for a metal's p."}, "notes": ["Our DFT code projects the states on free atoms' orbitals, made orthogonal by Löwdin's method, and our own script averages over energy, so counts and shares are approximate.", "A shell's centre is the mean energy of the middle 80% of its filled states, over all its element's atoms, and its marks are the means around their 10% and 90% points. Its count includes its share of the bonds, so a formally empty shell has one too.", "Energies are from the Fermi level, and states are counted down to −12 eV, or −17 for Sc 3d, Ga 4s, Ga 4p and B 2p. A shell may have gaps between its marks, so its centre is a mean and needn't be a level. Weight in a distant band can pull a mark far out, and the centre too.", "Densities of states are of both spins, and are converged to about 5%, except beside narrow peaks and in dips. Those at the Fermi level are averaged over about 0.1 eV, so beside a steep edge they take in its tail.", "The rest of the states lies in shells that aren't named, such as most elements' outer s, or in no orbital, as between the atoms. Most metals' empty p shells aren't projected on, so their neighbours' counts and shares take in part of that weight.", "The d shell of Sc is wide enough to take in part of the neighbours' states, so its weight in the filled states and at the Fermi level can be too high."], "structure": {"cell": {"a": 6.957, "c": 3.217}, "sites": [["Sc", "3f", 0.3655, 0, 0], ["Ru", "3g", 0.7624, 0, 0.5], ["Ga", "2d", "1/3", "2/3", 0.5], ["B", "1a", 0, 0, 0]], "relaxed_in": "r²SCAN", "starting_structure": "a calculated one from the Alexandria database"}, "values": {"filled_shells": {"Sc 3d": {"electrons_per_atom": 1.9, "centre_eV": -2.05, "lower_mark_eV": -5.5, "upper_mark_eV": -0.4}, "Ru 4d": {"electrons_per_atom": 7.3, "centre_eV": -2.18, "lower_mark_eV": -4.3, "upper_mark_eV": -0.7}, "Ga 4s": {"electrons_per_atom": 1.2, "centre_eV": -6.64, "lower_mark_eV": -7.9, "upper_mark_eV": -3.1}, "Ga 4p": {"electrons_per_atom": 2.4, "centre_eV": -2.27, "lower_mark_eV": -5.0, "upper_mark_eV": -0.5}, "B 2p": {"electrons_per_atom": 2.5, "centre_eV": -3.51, "lower_mark_eV": -4.8, "upper_mark_eV": -0.8}}, "states_at_the_fermi_level_per_eV_per_atom": 0.38, "mean_states_per_eV_per_atom_in_ranges_from_the_fermi_level": {"−1.5 to 0 eV": 0.88, "−0.3 to 0 eV": 0.52, "0 to 0.3 eV": 0.35, "0 to 1.5 eV": 0.38}, "shares_at_the_fermi_level_percent": {"Sc 3d": 36, "Ru 4d": 30, "Ga 4p": 21, "B 2p": 5, "Ga 4s": 1, "the rest": 7}, "states_at_the_fermi_level_per_eV_per_atom_of_its_element": {"Sc 3d": 0.41, "Ru 4d": 0.34, "Ga 4s": 0.023, "Ga 4p": 0.36, "B 2p": 0.17}}, "ground_state": {"method": "r²SCAN", "program": "our DFT code", "energy_above_hull_meV_per_atom": 0, "magnetic_order": "none"}, "notes_on_the_results": {"notes": ["Within 1.5 eV of the Fermi level the density of states, per eV and atom and averaged over about 0.1 eV, is highest (1.31) at −1.30 eV. Within 1.5 eV of the Fermi level it is lowest (0.24) at +0.80 eV."]}, "run_times": {"this_property": ["Our DFT code, r²SCAN single point with density of states (9 atoms, 396 k-points, 2,420-point k-mesh for the density of states): 79 s on 4 vCPUs (AMD EPYC)."]}}